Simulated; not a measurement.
{"formula": "CaZnSbH", "space_group": "P3m1", "property": "band gap", "method": {"name": "HSE06, without phonons or spin–orbit coupling, but for the values that name the coupling", "program": "dft", "known_error": "In our tests on 150 semiconductors to which it gave 1 to 4 eV, HSE06 missed the measured gap by 0.3 eV on average, and was up to about 1 eV too narrow in ionic ones."}, "notes": ["HSE06's band edges were sought on its k-mesh, at points where the ground state's bands lie at or near their edges, and where its own levels pointed to a narrower gap. So a place that symmetry doesn't fix is usually taken from those bands, and is only rough.", "The change that spin–orbit coupling makes to the gap is from HSE06 made self-consistent with it.", "In our tests on 16 gaps under 4 eV, HSE06 with the coupling was 0.2 eV narrower than measured on average, and it can be 1 eV narrower in an ionic crystal.", "Coordinates of k are in the reciprocal axes of the conventional cell."], "structure": {"cell": {"a": 4.332, "c": 4.825}, "sites": [["Ca", "1a", 0, 0, 0], ["Zn", "1b", "1/3", "2/3", 0.3966], ["Sb", "1c", "2/3", "1/3", 0.5559], ["H", "1b", "1/3", "2/3", 0.0502]], "relaxed_in": "r²SCAN", "starting_structure": "a calculated one from the Alexandria database"}, "values": {"band_gap_eV": 1.55, "gap_type": "indirect", "valence_top_at": "A", "conduction_bottom_at": "near k = (0.46, 0, 0.2)", "least_direct_gap_eV": 2.52, "least_direct_gap_at": "A", "band_gap_with_spin_orbit_eV": 1.32, "least_direct_gap_with_spin_orbit_eV": 2.27}, "ground_state": {"method": "r²SCAN", "program": "dft", "energy_above_hull_meV_per_atom": 0, "band_gap_eV": 1.35, "band_gap_with_spin_orbit_eV": 1.14, "magnetic_order": "none"}, "run_times": {"this_property": ["HSE06 single point with band energies, 2 runs (4 atoms): 7 s (4×4×4 k-mesh, bands at 2 k-points) and 19 s (243 k-points, bands at 5 k-points) on 16 vCPUs (AMD EPYC).", "HSE06+SOC single point with band energies (4 atoms, 4×4×4 k-mesh, bands at 2 k-points): 26 s on 16 vCPUs (AMD EPYC).", "Together these used 14 vCPU-minutes."]}}